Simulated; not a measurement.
{"formula": "Bi2O2(SO4)", "space_group": "C2/c", "property": "surface energy and band edges", "of": {"face": "(0 0 1)", "termination": "Bi, with O at 0.13 Å beneath it as cut"}, "method": {"name": "r²SCAN on a slab, with HSE06 for the band edges that are marked so", "program": "dft", "known_error": "In our tests on ten faces, ionisation energies were on average 0.4 eV off in HSE06 and 0.8 in r²SCAN, and up to 1.1 and 1.7 too low (MgO), and seven faces' affinities 0.3 and 0.4 eV off on average, and up to 0.9 and 1.2; the surface energy is untested."}, "notes": ["The slab is bare and stoichiometric. A learned potential (PET-OMat) chose its cut and starting positions, from which r²SCAN relaxed it, with its middle held. A reconstruction may have been missed.", "The remaining notes are on the crystal's structure and ground state.", "With spin–orbit coupling a gap in r²SCAN is usually too narrow, so it needn't be nearer the real one than the gap without."], "structure": {"cell": {"a": 14.227, "b": 4.229, "c": 8.191, "beta": 106.66}, "sites": [["Bi", "8f", 0.1678, -0.0115, 0.0833], ["S", "4e", 0, 0.4499, 0.25], ["O", "8f", 0.0084, 0.246, 0.4006], ["O", "8f", 0.09, 0.3561, 0.7826], ["O", "8f", 0.248, 0.4735, 0.622]], "relaxed_in": "r²SCAN", "starting_structure": "a calculated one from the Open Quantum Materials Database", "slab": {"atoms": 54, "thickness_A": 23.5, "surface_cell": {"a": 4.23, "b": 7.42, "gamma": 106.6}}}, "values": {"surface_energy_J_per_m2": 0.45, "ionisation_energy_eV": 5.95, "electron_affinity_eV": 2.6, "ionisation_energy_hse06_eV": 6.44, "electron_affinity_hse06_eV": 2.4, "gap_at_face_eV": 3.34, "tensile_surface_stress_averaged_over_directions_N_per_m": 0.0, "outer_atoms_move_out_from_slab_middle_A": {"Bi": -0.27}}, "ground_state": {"method": "r²SCAN", "program": "dft", "energy_above_hull_meV_per_atom": 0, "magnetic_order": "none"}, "notes_on_the_results": {"notes": ["The cut breaks 13.3 Bi–O (2.33 to 2.53 Å) bonds per nm², besides 6.6 Bi–O (2.85 Å) contacts, for the two new faces together.", "The values leave out spin–orbit coupling, which takes the crystal's gap from 3.34 to 2.69 eV, and can move both band edges.", "The remaining notes are on the crystal's structure and ground state.", "Without spin–orbit coupling, a wide gap in r²SCAN of an oxide of Bi is typically within about 10% of the measured edge of absorption."]}, "run_times": {"this_property": ["The learned potential PET-OMat, first guess at the structure, which DFT may not use (18 atoms): 14 s on 4 vCPUs (AMD EPYC).", "The learned potential PET-OMat, screening and relaxations of candidate slabs, 4 runs (at most 128 atoms): from 86 s (1 face) to 9.4 min (12 faces) on 16 vCPUs (AMD EPYC), summing to 15 min.", "r²SCAN relaxation in a fixed cell, 8 runs (cell with vacuum): from 23 s (36 atoms, 12 k-points, 9 steps) to 66 s (90 atoms, 6 k-points, 10 steps) on 16 vCPUs (AMD EPYC), summing to 4.7 min.", "r²SCAN single point, 10 runs (cell with vacuum): from 9 s (36 atoms, 15 k-points) to 37 s (90 atoms, 9 k-points) on 16 vCPUs, summing to 2.9 min.", "r²SCAN single point, 5 runs: from 11 s (18 atoms, 54 k-points) to 16 s (36 atoms, 6 k-points, cell with vacuum) on 4 vCPUs (AMD EPYC), summing to 67 s.", "r²SCAN single point with band energies, 4 runs (cell with vacuum): from 26 s (54 atoms, 15 k-points, bands at 26 k-points) to 79 s (90 atoms, 9 k-points, bands at 20 k-points) on 16 vCPUs (AMD EPYC), summing to 3.5 min.", "r²SCAN single point with band energies, 2 runs (18 atoms, bands at 1 k-point): 7 s (25 k-points) and 7 s (36 k-points) on 4 vCPUs (AMD EPYC).", "HSE06 single point with band energies (18 atoms, 25 k-points, bands at 5 k-points): 20 s on 16 vCPUs (AMD EPYC).", "HSE06 single point, 4 runs (cell with vacuum): from 3.2 min (36 atoms, 6 k-points) to 11 min (54 atoms, 4 k-points) on 16 vCPUs (AMD EPYC), summing to 28 min.", "Together these used 15 vCPU-hours.", "These runs were for 4 cuts of its faces together."]}}